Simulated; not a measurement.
{"formula": "CsRbSiTeS2", "space_group": "C2/m", "property": "electric field gradients and quadrupole couplings", "method": {"name": "r²SCAN+rVV10", "program": "dft", "known_error": "In our tests on 74 crystals, 83 quadrupole couplings of various elements lay typically 10% from the measured ones, and within 25% four times in five, though small ones can be far off."}, "notes": ["The gradients are for atoms at rest. Vzz is the tensor's principal value of largest size. A coupling is the size of eQVzz/h, for the isotope's tabulated quadrupole moment Q (Stone, IAEA, INDC(NDS)-0833, 2021). A site's number counts its element's sites in the structure's order.", "Spin–orbit coupling is left out, which can move the gradients at and beside Te. In our tests it moved some heavy elements' by next to nothing, and Bi's in Bi₂Se₃ by over half.", "The remaining notes are on the crystal's structure and ground state.", "The gap in r²SCAN+rVV10 is typically 20 to 30% too narrow, by our tests."], "values": {"sites": {"Cs": {"Vzz_1e21_V_per_m2": 2.56, "asymmetry": 0.17, "isotope": "133Cs", "quadrupole_coupling_size_MHz": 0.212, "highest_NQR_line_MHz": 0.045}, "Rb": {"Vzz_1e21_V_per_m2": 3.9, "asymmetry": 0.67, "Vzz_axis": "at 61° to its shortest bond (to S)", "isotope": "87Rb", "quadrupole_coupling_size_MHz": 12.6, "highest_NQR_line_MHz": 6.75}, "Si": {"Vzz_1e21_V_per_m2": -3.27, "asymmetry": 0.77}, "Te": {"Vzz_1e21_V_per_m2": 52.6, "asymmetry": 0.1}, "S1": {"Vzz_1e21_V_per_m2": -12.2, "asymmetry": 0.57, "isotope": "33S", "quadrupole_coupling_size_MHz": 20.5, "highest_NQR_line_MHz": 10.8}, "S2": {"Vzz_1e21_V_per_m2": 11.8, "asymmetry": 0.2, "isotope": "33S", "quadrupole_coupling_size_MHz": 19.8, "highest_NQR_line_MHz": 9.97}}}, "structure": {"cell": {"a": 13.951, "b": 7.194, "c": 10.265, "beta": 126.88}, "sites": [["Cs", "4i", 0.2299, 0, 0.8469], ["Rb", "4i", 0.4306, 0, 0.6376], ["Si", "4i", 0.1142, 0, 0.1718], ["Te", "4i", 0.1059, 0, 0.4044], ["S", "4g", 0, 0.2249, 0], ["S", "4i", 0.284, 0, 0.2287]], "relaxed_in": "r²SCAN+rVV10", "starting_structure": "a calculated one from the Open Quantum Materials Database"}, "ground_state": {"method": "r²SCAN+rVV10", "program": "dft", "energy_above_hull_meV_per_atom": 7, "magnetic_order": "none"}, "run_times": {"this_property": ["r²SCAN+rVV10 single point with electric field gradients (12 atoms, 108 k-points): 12 s on 16 vCPUs (Intel Xeon)."]}}